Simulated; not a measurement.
{"formula": "BaZnO2", "space_group": "P3_121", "property": "core-level shift in X-ray photoemission", "of": {"line": "Ba 3d", "reference": "barium, in space group 229"}, "method": {"name": "r²SCAN without spin–orbit coupling, with a core electron taken out of one atom in a supercell of 72 atoms, and the valence electrons relaxed (ΔSCF). Our own script subtracts the reference crystal's result", "program": "VASP 6.6.1, with our DFT code and pydefect 0.10.1 for a charged supercell's images", "known_error": "In our tests on 16 lines of oxides with a gap, 11 shifts were 0.4 to 1.5 eV above the measured ones, by 1.1 on average, and the others, which were Ti's and those of the narrow-gap Bi₂O₂Se, were up to 0.8 below them."}, "notes": ["The hole leaves the supercell charged. The screening part includes a correction of +0.48 eV for its periodic images, with the electrons' permittivity of 3.9 that our DFT code gives in r²SCAN.", "Counted from the valence band's top, as the known error's measurements of such crystals are too, a shift tells as much of that top as of the atom's charge. Counted from the Fermi level, as most spectra are, the line would lie higher by up to that top's real distance from the conduction band. The top is r²SCAN's, whose error differs between kinds of state, so a small shift between two crystals with unlike tops may be the functional's.", "A positive shift is a higher binding energy than the reference's. The initial-state part is from the level's depth in the ground state, and the screening part is positive where the hole is screened less well than in the reference. Satellites, vibrations and surfaces are left out.", "The level's depth is from the crystal's own cell, and the screening part from two runs of the supercell with the same settings, with the hole and without. There the hole's atom is a species of its own, and the others may have softer PAW files.", "The reference was calculated at its measured structure.", "The remaining notes are on the crystal's structure and ground state.", "The gap in r²SCAN is typically 20 to 30% too narrow, by our tests."], "structure": {"cell": {"a": 5.88, "c": 6.729}, "sites": [["Ba", "3a", 0.3458, 0, "1/3"], ["Zn", "3b", 0.4162, 0, "5/6"], ["O", "6c", 0.1269, 0.7035, 0.9592]], "relaxed_in": "r²SCAN", "starting_structure": "a measured one from the Crystallography Open Database"}, "values": {"binding_energy_from_the_valence_band_top_eV": 778.36, "binding_energy_shift_eV": -2.14, "initial_state_part_eV": -3.96, "screening_part_eV": 1.82, "counted_from": "the valence band's top", "reference_counted_from": "the Fermi level"}, "ground_state": {"method": "r²SCAN", "program": "our DFT code", "energy_above_hull_meV_per_atom": 0, "magnetic_order": "none"}, "run_times": {"this_property": ["Our DFT code, r²SCAN DFPT permittivity and Born charges with their ground state (12 atoms, 5×5×5 k-mesh, 5×5×5 k-mesh for the density and further k-points of its own for the field's response): 13 s on 16 vCPUs (AMD EPYC).", "pydefect, image-charge correction: 2 s on 4 vCPUs (AMD EPYC).", "Its runs, timed or not, include those on its reference."]}}